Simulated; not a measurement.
{"formula": "Co3NbO8", "space_group": "P1", "property": "a calculation that gave no result", "of": {"calculation": "magnetocrystalline anisotropy", "settings": {"functional": "r2SCAN", "self-consistent": false}}, "method": {"name": "magnetocrystalline anisotropy, for the crystal as relaxed in r²SCAN+U (U = 2.3 eV on Co)", "program": "dft"}, "notes": ["The remaining notes are on the crystal's structure and ground state.", "In our tests on oxides, the gap in r²SCAN with a U missed measured ones by 0.5 eV on average, and was about as often too wide as too narrow.", "r²SCAN+U can choose the wrong magnetic order, or give one to a crystal that really has none."], "structure": {"cell": {"a": 5.637, "b": 5.635, "c": 9.093, "alpha": 90.38, "beta": 89.98, "gamma": 120.25}, "sites": [["Co", "1a", 0, 0, 0], ["Co", "1a", -0.0007, 0.5043, 0.9988], ["Co", "1a", 0.1626, 0.3364, 0.4979], ["Co", "1a", 0.4941, 0.0007, 0.9998], ["Co", "1a", 0.6573, 0.8304, 0.5005], ["Co", "1a", 0.6573, 0.3355, 0.5002], ["Nb", "1a", 0.1593, 0.8422, 0.7169], ["Nb", "1a", 0.4997, 0.5103, 0.2168], ["O", "1a", 0.1619, 0.3338, 0.1143], ["O", "1a", 0.1612, 0.8297, 0.1038], ["O", "1a", 0.3173, 0.6877, 0.8854], ["O", "1a", 0.3197, 0.1327, 0.8848], ["O", "1a", 0.3401, 0.6439, 0.3811], ["O", "1a", 0.3456, 0.1996, 0.3853], ["O", "1a", 0.5005, 1.0084, 0.6128], ["O", "1a", 0.4859, 0.4981, 0.6038], ["O", "1a", 0.6652, 0.845, 0.1133], ["O", "1a", 0.6635, 0.327, 0.1129], ["O", "1a", 0.7916, 0.6429, 0.3854], ["O", "1a", 0.8314, 0.1685, 0.4009], ["O", "1a", 0.8346, 0.1729, 0.9006], ["O", "1a", 0.8659, 0.6791, 0.8817], ["O", "1a", 0.9887, 0.4963, 0.6118], ["O", "1a", 0.9916, 1.0068, 0.6158]], "relaxed_in": "r²SCAN+U (U = 2.3 eV on Co)", "starting_structure": "a calculated one from the Materials Project"}, "ground_state": {"method": "r²SCAN+U", "program": "dft", "energy_above_hull_meV_per_atom": 164, "magnetic_order": "ferrimagnetic"}, "notes_on_the_results": {"notes": ["The anisotropy is not settled, since the spins' response to spin–orbit coupling comes out unstable. An unstable response may be the method's fault, or the calculated collinear order may be no minimum.", "The remaining notes are on the crystal's structure and ground state.", "The crystal's structure is within 0.1 Å of space group Cc.", "Its opposed Co moments are equal, as in an antiferromagnet, and it counts as ferrimagnetic only because no symmetry relates their sites."]}, "run_times": {"this_calculation": ["r²SCAN single point with force-theorem magnetic anisotropy, stopped by an error, 3 runs (24 atoms, 48 k-points, spin-polarised): 3.1 to 4.3 min each on 16 vCPUs (Intel Xeon), summing to 12 min."]}}